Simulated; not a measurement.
{"series": "Core levels of amorphous HfO₂", "what_changes": "how the surface is ended", "about": "These values are gathered from the members' own records, and the series may have further members that aren't given here. A pair of members is compared in the methods that have both. The methods disagree on it if two put it in opposite orders, each by more than any stated margin, and it's otherwise too close to tell if one is within that margin. Signs are counted likewise. A percentage is null where the mean size is within the margin. Agreement between methods doesn't show that they're right.", "quantities": [{"quantity": "shift from the substrate's own line, of a top atom of the substrate's anion, in eV", "methods_and_checks": ["Plane-wave PAW DFT in VASP 6.6.1, as the difference of total energies with and without a core hole, corrected on a surface for the hole's periodic images. Each functional takes the same structure, which r²SCAN+rVV10 in our DFT code relaxed, mostly from a learned potential's proposal. Each element's binding energies are tied to one measured line, so the functionals' agreement on their size shows little, and it's their changes between members that test them. The runs have a frozen core, and on our test molecules r²SCAN's 2p shifts of Al, Si, P and S were on average 6 to 7% larger than all-electron PySCF's, by up to 0.6 eV, and some metals' were off by as large a share or more. A small shift whose initial- and final-state parts nearly cancel can be off by a larger one. A member with unlike atoms of an element gives the sort that its note names. Unless the quantity names an element, that atom can be of another element from one member to the next, as the one that binds comes first. Outside metals each face has its own zero, its vacuum level, so a change of binding energy between faces includes that of their potentials, and spectra wouldn't show it as it stands. Members can differ in their site and coverage, and their own records have the known errors."], "members": [{"member": "bare amorphous HfO₂", "note": "1s of O bonded to 3 Hf; its sort is unchecked against measurements", "r²SCAN": 0.01, "HSE06": 0.0, "PBEsol": -0.01}, {"member": "amorphous HfO₂ with 6.7 F per nm²", "note": "1s of O bonded to 3 Hf; its sort is unchecked against measurements", "r²SCAN": 0.1, "HSE06": 0.12, "PBEsol": 0.1}, {"member": "amorphous HfO₂ with 6.7 OH per nm²", "note": "1s of O bonded to H and 2 Hf; the mean of 1 at 1.04 and 5 at 2.17 in r²SCAN; its sort is unchecked against measurements", "r²SCAN": 1.98, "HSE06": 1.97, "PBEsol": 1.83}], "agreement": {"margin": 0.1, "all methods": {"on_each_member's_sign": {"agree": 1, "disagree": 0, "too_close_to_tell": 2}, "on_each_pair's_order": {"agree": 2, "disagree": 0, "too_close_to_tell": 1}}, "HSE06 against r²SCAN": {"on_each_member's_sign": {"agree": 1, "disagree": 0, "too_close_to_tell": 2}, "on_each_pair's_order": {"agree": 2, "disagree": 0, "too_close_to_tell": 1}, "mean_difference": 0.0, "mean_absolute_difference_as_percent_of_the_mean_size": 1.9, "mean_absolute_difference_in_changes_between_members_as_percent_of_their_mean_size": 1.5}, "PBEsol against r²SCAN": {"on_each_member's_sign": {"agree": 1, "disagree": 0, "too_close_to_tell": 2}, "on_each_pair's_order": {"agree": 2, "disagree": 0, "too_close_to_tell": 1}, "mean_difference": -0.0567, "mean_absolute_difference_as_percent_of_the_mean_size": 8.1, "mean_absolute_difference_in_changes_between_members_as_percent_of_their_mean_size": 7.6}}}, {"quantity": "shift from the substrate's own line, of a top atom of the substrate's cation, metal or semiconductor, in eV", "methods_and_checks": ["Plane-wave PAW DFT in VASP 6.6.1, as the difference of total energies with and without a core hole, corrected on a surface for the hole's periodic images. Each functional takes the same structure, which r²SCAN+rVV10 in our DFT code relaxed, mostly from a learned potential's proposal. Each element's binding energies are tied to one measured line, so the functionals' agreement on their size shows little, and it's their changes between members that test them. The runs have a frozen core, and on our test molecules r²SCAN's 2p shifts of Al, Si, P and S were on average 6 to 7% larger than all-electron PySCF's, by up to 0.6 eV, and some metals' were off by as large a share or more. A small shift whose initial- and final-state parts nearly cancel can be off by a larger one. A member with unlike atoms of an element gives the sort that its note names. Unless the quantity names an element, that atom can be of another element from one member to the next, as the one that binds comes first. Outside metals each face has its own zero, its vacuum level, so a change of binding energy between faces includes that of their potentials, and spectra wouldn't show it as it stands. Members can differ in their site and coverage, and their own records have the known errors."], "members": [{"member": "bare amorphous HfO₂", "note": "4f7/2 of Hf bonded to 5 O; the mean of 1 at -0.46 and 3 at 0.17 in r²SCAN; its sort is unchecked against measurements", "r²SCAN": 0.01, "HSE06": 0.0, "PBEsol": 0.03}, {"member": "amorphous HfO₂ with 6.7 F per nm²", "note": "4f7/2 of Hf bonded to 5 O and F; its sort is unchecked against measurements", "r²SCAN": 0.64, "HSE06": 0.67, "PBEsol": 0.6}, {"member": "amorphous HfO₂ with 6.7 OH per nm²", "note": "4f7/2 of Hf bonded to 6 O; its sort is unchecked against measurements", "r²SCAN": 0.26, "HSE06": 0.28, "PBEsol": 0.26}], "agreement": {"margin": 0.1, "all methods": {"on_each_member's_sign": {"agree": 2, "disagree": 0, "too_close_to_tell": 1}, "on_each_pair's_order": {"agree": 3, "disagree": 0}}, "HSE06 against r²SCAN": {"on_each_member's_sign": {"agree": 2, "disagree": 0, "too_close_to_tell": 1}, "on_each_pair's_order": {"agree": 3, "disagree": 0}, "mean_difference": 0.0133, "mean_absolute_difference_as_percent_of_the_mean_size": 6.6, "mean_absolute_difference_in_changes_between_members_as_percent_of_their_mean_size": 6.3}, "PBEsol against r²SCAN": {"on_each_member's_sign": {"agree": 2, "disagree": 0, "too_close_to_tell": 1}, "on_each_pair's_order": {"agree": 3, "disagree": 0}, "mean_difference": -0.00667, "mean_absolute_difference_as_percent_of_the_mean_size": 6.6, "mean_absolute_difference_in_changes_between_members_as_percent_of_their_mean_size": 9.5}}}]}